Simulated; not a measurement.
{"formula": "Cs2Li2SnI6", "space_group": "C2/m", "property": "relaxed structure and formation energy", "method": {"name": "r²SCAN+rVV10", "program": "our DFT code"}, "notes": ["A learned potential took the relaxation's first steps, and DFT finished it. No distortion of lower symmetry was looked for, except any that an order of spins or orbitals brings, so the crystal may be unstable against one.", "The values with spin–orbit coupling rest on a further run, with no atom moved. All the others leave it out. In our tests on six compounds, our DFT code and VASP differed by 0.01 eV per atom on average in the coupling's effect on the formation energy.", "The hull is built from a list of measured and predicted phases of these elements, in the same method. Most of those were relaxed by a learned potential and then loosely by DFT, which in a few left the potential's cell as it was.", "A label such as I1 counts that element's sites, in the structure's order.", "The formation energy is relative to bcc Cs, bcc Li, grey Sn and solid I₂.", "Our list of phases has no other structure of this formula, so none was compared.", "The gap of a halide in r²SCAN+rVV10 is typically 25 to 35% too narrow, by our tests.", "With spin–orbit coupling a gap in r²SCAN+rVV10 is usually too narrow, so it needn't be nearer the real one than the gap without."], "structure": {"cell": {"a": 14.824, "b": 8.515, "c": 8.701, "beta": 117.97}, "sites": [["Cs", "4i", 0.2219, 0, 0.6951], ["Li", "4i", 0.4359, 0, 0.2529], ["Sn", "2a", 0, 0, 0], ["I", "4i", 0.2396, 0, 0.1505], ["I", "8j", 0.0464, 0.2477, 0.2981]], "relaxed_in": "r²SCAN+rVV10", "before_relaxation": {"source": "a calculated one from the Alexandria database", "space_group": "C2/m", "cell": {"a": 14.826, "b": 8.7, "c": 9.212, "beta": 116.91}, "sites": [["Cs", "4i", 0.2096, 0, 0.6826], ["Li", "4i", 0.4377, 0, 0.2307], ["Sn", "2a", 0, 0, 0], ["I", "4i", 0.2386, 0, 0.1213], ["I", "8j", 0.0474, 0.245, 0.2879]]}}, "values": {"formation_energy_eV_per_atom": -1.235, "energy_above_hull_meV_per_atom": 75, "cohesive_energy_eV_per_atom": 2.78, "band_gap_eV": 2.74, "gap_is_direct": false, "least_direct_gap_eV": 3.05, "density_g_per_cm3": 3.97, "volume_Å3_per_atom": 44.09, "magnetic_order": "none", "formation_energy_with_spin_orbit_eV_per_atom": -1.219, "band_gap_with_spin_orbit_eV": 2.62, "least_direct_gap_with_spin_orbit_eV": 2.92, "dimensions_of_bonding": 3, "is_polar": false, "nearest_neighbours_Å": {"Li–I": 2.61, "Sn–I": 3.16, "Cs–I": 3.84}, "neighbours": {"Cs": "9 I at 3.84 to 4.53 Å and 1 Li at 4.38 Å [1 more I at 4.87 Å]", "Li": "3 I (1 at 2.61 and 2 at 2.62 Å) [LiI₃ trigonal plane]", "Sn": "6 I at 3.16 Å [SnI₆ octahedron, angles 84 to 96°]", "I1": "1 Li at 2.61 Å, 1 Sn at 3.16 Å and 3 Cs (1 at 3.85 and 2 at 4.42 Å)", "I2": "1 Li at 2.62 Å, 1 Sn at 3.16 Å and 3 Cs (1 at 3.84, 1 at 4.03 and 1 at 4.53 Å)"}, "shortest_distances_of_other_pairs_Å": {"Li–Li": 3.8}, "lowest_mixture_of_other_formulas": [{"formula": "CsSnI3", "space_group": "Pnma", "share_of_atoms": 0.455, "formation_energy_eV_per_atom": -1.071, "structure_is_from": "the Materials Project"}, {"formula": "Cs3Li2I5", "space_group": "C2/m", "share_of_atoms": 0.303, "formation_energy_eV_per_atom": -1.628, "structure_is_from": "the Materials Project"}, {"formula": "LiI", "space_group": "Fm-3m", "share_of_atoms": 0.242, "formation_energy_eV_per_atom": -1.365, "structure_is_from": "the Materials Project"}], "energy_above_that_mixture_meV_per_atom": 75}, "notes_on_the_results": {"notes": ["Through its 3 I, Li shares corners with 3 Sn. Through its 6 I, Sn shares corners with 6 Li. That count leaves out Cs.", "No moments survive from a start with parallel spins.", "The band gap is indirect, from a point near k = (0.08, 0.44, −0.5) to the zone-boundary point k = (1, 0, −0.5). The least direct gap lies at the zone-boundary point k = (0.5, 0.5, 0). Here k is in the reciprocal axes of the conventional cell."], "on_the_method": {"known_error": "On compounds with a large volume per atom in our tests, it missed measured formation enthalpies by 0.06 eV per atom and volumes by 1.7% on average. Its competing phases and elements may have used any of our builds. Put on one zero, their energies agreed within 0.13 meV per atom in nine of ten, but about one magnetic run in fifty ended in another state."}}, "run_times": {"relaxation_and_ground_state": ["The learned potential PET-MAD, first guess at the structure, which DFT may not use (11 atoms): 16 s on 4 vCPUs (AMD EPYC).", "Our DFT code, r²SCAN+rVV10 single point, 2 runs (11 atoms): 12 s (16 k-points) and 32 s (24 k-points, spin-polarised) on 4 vCPUs (Intel Xeon).", "Our DFT code, r²SCAN+rVV10 relaxation, 2 runs (11 atoms): 16 s (24 k-points, 8 steps) and 16 s (96 k-points, 2 steps) on 16 vCPUs (Intel Xeon).", "Our DFT code, r²SCAN+rVV10 single point with band energies, 2 runs (11 atoms, 3×3×3 k-mesh): 16 s (bands at 65 k-points) and 20 s (bands at 77 k-points) on 16 vCPUs (Intel Xeon).", "Our DFT code, r²SCAN+rVV10 single point with band energies (11 atoms, 3×3×3 k-mesh, bands at 15 k-points): 27 s on 4 vCPUs (Intel Xeon).", "Our DFT code, r²SCAN+rVV10+SOC single point with band energies, 2 runs (11 atoms, 16 k-points): 12 s (bands at 11 k-points) and 19 s (with a search for the band edges over many further k-points) on 16 vCPUs (Intel Xeon).", "Together these used 32 vCPU-minutes."]}}